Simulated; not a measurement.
{"formula": "Cs2LiRhH6", "space_group": "P-3m1", "property": "relaxed structure and formation energy", "method": {"name": "r²SCAN", "program": "dft", "known_error": "On compounds other than oxides and halides in our tests, it missed measured formation enthalpies by 0.06 eV per atom and volumes by 1.6% on average. Its competing phases and elements may have used any of our builds. Put on one zero, their energies agreed within 0.13 meV per atom in nine of ten, but about one magnetic run in fifty ended in another state."}, "notes": ["A learned potential took the relaxation's first steps, and DFT finished it. No distortion of lower symmetry was looked for, except any that an order of spins or orbitals brings, so the crystal may be unstable against one.", "The hull is built from a list of measured and predicted phases of these elements, in the same method. Most of those were relaxed by a learned potential and then loosely by DFT, which in a few left the potential's cell as it was.", "In our tests the cohesive energies of 22 transition metals missed by 0.4 eV per atom on average, and a compound carries its elements' errors in proportion.", "The formation energy leaves out zero-point energy, which matters with so much hydrogen.", "The formation energy is relative to bcc Cs, bcc Li, fcc Rh and H₂ molecules.", "Our list of phases has no other structure of this formula, so none was compared.", "The gap in r²SCAN is typically 20 to 30% too narrow, by our tests."], "values": {"formation_energy_eV_per_atom": -0.477, "energy_above_hull_meV_per_atom": 0, "cohesive_energy_eV_per_atom": 2.72, "band_gap_eV": 3.48, "gap_is_direct": false, "least_direct_gap_eV": 3.51, "density_g_per_cm3": 3.79, "volume_Å3_per_atom": 16.74, "magnetic_order": "none", "dimensions_of_bonding": 3, "is_polar": false, "nearest_neighbours_Å": {"Rh–H": 1.67, "Li–H": 2.02, "Cs–H": 3.18}, "neighbours": {"Cs": "12 H (6 at 3.18, 3 at 3.19 and 3 at 3.49 Å) [distorted CsH₁₂ anticuboctahedron]", "Li": "6 H at 2.02 Å", "Rh": "6 H at 1.67 Å [RhH₆ octahedron]", "H": "1 Rh at 1.67 Å, 1 Li at 2.02 Å and 4 Cs (2 at 3.18, 1 at 3.19 and 1 at 3.49 Å)"}, "shortest_distances_of_other_pairs_Å": {"Li–Rh": 2.46, "Cs–Li": 3.8, "Cs–Rh": 3.84}, "lowest_mixture_of_other_formulas": [{"formula": "Cs3RhH6", "space_group": "Fm-3m", "share_of_atoms": 0.667, "formation_energy_eV_per_atom": -0.392, "structure_is_from": "Alexandria"}, {"formula": "Li3RhH6", "space_group": "Pnma", "share_of_atoms": 0.333, "formation_energy_eV_per_atom": -0.474, "structure_is_from": "the Materials Project"}], "energy_above_that_mixture_meV_per_atom": -58}, "structure": {"cell": {"a": 6.269, "c": 4.919}, "sites": [["Cs", "2d", "1/3", "2/3", 0.2383], ["Li", "1a", 0, 0, 0], ["Rh", "1b", 0, 0, 0.5], ["H", "6i", 0.1253, 0.8747, 0.6975]], "relaxed_in": "r²SCAN", "before_relaxation": {"source": "a calculated one, made by putting other elements into a structure from the Materials Project or the Crystallography Open Database and relaxing it with the learned potential PET-OMat", "space_group": "P-3m1", "cell": {"a": 6.316, "c": 4.973}, "sites": [["Cs", "2d", "1/3", "2/3", 0.2481], ["Li", "1a", 0, 0, 0], ["Rh", "1b", 0, 0, 0.5], ["H", "6i", 0.1249, 0.8751, 0.6971]]}}, "notes_on_the_results": {"notes": ["Through its 6 H, Li shares faces with 2 Rh. Through its 6 H, Rh shares faces with 2 Li. That count leaves out Cs.", "The relaxed crystal is itself among the listed phases, one from Alexandria.", "No moments survive from a start with parallel spins.", "The band gap is indirect, from Γ to M. The least direct gap lies at M."]}, "run_times": {"relaxation_and_ground_state": ["The learned potential PET-MAD, first guess at the structure, which DFT may not use (10 atoms): 12 s on 4 vCPUs (AMD EPYC).", "r²SCAN single point, 2 runs (10 atoms): 9 s (252 k-points) and 11 s (80 k-points, spin-polarised) on 4 vCPUs (Intel Xeon).", "r²SCAN relaxation (10 atoms, 80 k-points, 6 steps): 8 s on 4 vCPUs (Intel Xeon).", "r²SCAN single point with band energies, 2 runs (10 atoms, 80 k-points): 5 s (bands at 9 k-points) and 8 s (bands at 68 k-points) on 4 vCPUs (Intel Xeon).", "Together these used 3.5 vCPU-minutes."]}}